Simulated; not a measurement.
{"material": "amorphous Al₅₀La₃₀Y₁₃Ti₇ oxide", "family": "amorphous high-κ oxides", "design": {"base": "Al", "second": "Ti", "second_percent": 7, "third": "La", "third_percent": 30, "fourth": "Y", "fourth_percent": 13, "nitrogen": 0}, "nominal_atomic_percent": {"Al": 19.72, "La": 11.83, "O": 60.55, "Ti": 2.76, "Y": 5.13}, "method": "One cell of this glass, which learned potentials quenched from the melt and DFT then relaxed. One cell's values scatter about the glass's. Springs kept the hot anions from pairing. So fast a quench leaves more disorder than a real glass has, and the composition may really crystallise or unmix. VASP then calculated the cells in r²SCAN+rVV10 at one k-point, without spin. A cell counts as relaxed if no force is over 0.15 eV/Å. A learned potential proposes how the ions follow a strain or a field, and directions in which it slides are pinned. That can leave one cell's modulus a fifth too high. The moduli are Voigt's averages, an upper bound. Neighbours are counted within 1.32 times the cation's usual distance to its three nearest anions, and their means are over the cations. The mean bond length averages each kind of bond's median. The formation energy is from the elements' crystals and molecules, whose runs had their own cutoff and k-meshes, with no correction. The electrons' responses are plain r²SCAN's. The spectrum is of independent electrons on a finer mesh, with the empty bands raised by HSE06's shift. Tauc's line is fitted where α is 30,000 to 200,000 per cm, and no gap is given where it ends well below the cells' lowest transitions. The index is at 633 nm, from ε∞ in a finite field, with that spectrum's dispersion.", "check_against_measurements": {"summary": "Against measurements on dense films and bulk glasses of oxides and oxynitrides, this method's mean error, and its root-mean-square error in a change, were: density 1% low and 5% (45 cases); Young's modulus 18% low and 21% (29 cases); index 1% high and 3% (34 cases); dielectric constant κ 3% low and 37% (76 cases); Tauc gap 13% low and 23% (31 cases, and 1 with no value). Over amorphous materials of all sorts, they were 1% high and 2% for 50 bond lengths, and 1% high and 13% for 53 coordination numbers. No formation energy or thermal conductivity was compared.", "properties": {"density": {"bar": "met", "least_change_taken_as_resolved": "12%"}, "Young's modulus": {"bar": "missed, with an error in a change of 21% (23% among films), against a bar of 11% and 64% for predicting no change", "least_change_taken_as_resolved": "26%"}, "refractive index": {"bar": "missed, with an error in a change of 4.1% among films, against a bar of 3.5% and 19% for predicting no change", "least_change_taken_as_resolved": "7%"}, "dielectric constant κ": {"bar": "missed, with an error in a change of 37% (45% among films), against a bar of 15% and 90% for predicting no change", "least_change_taken_as_resolved": "57%"}, "Tauc gap": {"bar": "missed, with an error in a change of 23%, against a bar of 9% and 39% for predicting no change", "least_change_taken_as_resolved": "26%"}, "mean bond length": {"bar": "missed, with an error in a change of 2.7% among films, against a bar of 2% and 22% for predicting no change", "least_change_taken_as_resolved": "4%"}, "mean coordination number": {"bar": "missed, with an error in a change of 13% (15% among films), against a bar of 10% and 69% for predicting no change", "least_change_taken_as_resolved": "17%"}}}, "known_limit": "In the comparison with measurements, five of nine films with much La or Zr had a calculated κ of 1.6 to 1.8 times the measured one, though two of LaLuO₃ had a third too little. So a rise in κ that comes from adding either may not be real.", "atoms_in_the_cell": {"Al": 20, "La": 11, "O": 60, "Ti": 3, "Y": 5}, "density_g_per_cm3": 4.59, "youngs_modulus_gpa": 110.193, "mean_coordination": 5.462, "mean_bond_length_angstrom": 2.143, "formation_energy_ev_per_atom": -3.498, "bulk_modulus_gpa": 95.075, "shear_modulus_gpa": 42.161, "failures": [], "structure_from_the_learned_potential": {"cubic_cell_side_angstrom": 10.934, "positions_angstrom": {"Al": [[5.405, 0.127, 1.959], [1.458, 2.808, 10.425], [0.636, 5.253, 8.36], [10.842, 7.863, 4.804], [2.621, 5.449, 3.112], [9.213, 2.557, 5.948], [10.657, 10.027, 3.205], [5.85, 8.351, 6.191], [8.452, 0.471, 1.233], [7.952, 6.011, 1.976], [9.963, 4.493, 10.737], [10.834, 10.66, 6.448], [1.7, 1.224, 4.583], [5.777, 6.043, 3.97], [3.878, 2.907, 1.369], [4.609, 9.027, 9.2], [6.379, 2.965, 7.174], [6.449, 0.788, 9.09], [7.234, 8.744, 0.246], [7.255, 0.392, 6.104]], "La": [[3.915, 0.12, 6.583], [1.774, 10.649, 0.428], [0.238, 7.145, 1.454], [4.113, 4.258, 8.787], [3.374, 8.718, 3.267], [4.736, 6.384, 0.685], [6.928, 3.351, 0.085], [9.579, 0.991, 9.241], [10.44, 2.795, 2.606], [3.904, 3.532, 5.166], [7.544, 8.886, 3.476]], "O": [[0.538, 0.743, 3.384], [8.211, 2.121, 2.012], [3.198, 6.387, 9.657], [7.507, 0.916, 10.506], [0.914, 5.204, 3.55], [6.53, 5.151, 1.503], [8.252, 6.765, 7.683], [1.006, 1.456, 9.393], [7.985, 3.486, 6.781], [10.108, 0.574, 0.524], [5.756, 8.207, 10.392], [3.838, 10.375, 1.747], [0.387, 3.649, 0.571], [10.433, 9.85, 7.909], [6.271, 6.825, 5.525], [10.446, 9.633, 5.064], [2.564, 6.728, 1.911], [5.085, 10.676, 8.863], [1.543, 0.32, 6.144], [5.904, 1.631, 6.028], [5.344, 4.346, 6.903], [5.326, 1.914, 1.729], [9.052, 10.439, 2.636], [1.084, 9.332, 2.211], [3.38, 2.341, 7.284], [7.758, 6.237, 3.686], [1.117, 6.939, 7.929], [6.973, 9.63, 5.838], [3.269, 3.887, 2.675], [5.977, 2.494, 8.848], [0.64, 8.363, 10.326], [1.645, 7.898, 4.839], [4.287, 8.816, 5.526], [2.601, 2.022, 0.558], [10.067, 8.024, 3.247], [10.747, 4.211, 7.164], [3.249, 9.008, 10.425], [1.692, 3.994, 9.092], [10.298, 6.394, 5.601], [9.001, 3.305, 9.965], [6.113, 0.042, 3.557], [10.513, 5.783, 9.701], [6.306, 5.627, 9.586], [3.834, 5.967, 4.338], [4.468, 3.995, 0.123], [10.247, 1.413, 6.804], [9.363, 5.181, 1.33], [1.236, 2.88, 5.03], [6.032, 4.227, 4.199], [3.125, 8.755, 7.983], [9.678, 3.786, 4.732], [6.873, 10.166, 1.227], [3.42, 1.187, 4.491], [7.99, 7.654, 1.356], [5.601, 8.039, 7.913], [7.625, 0.574, 7.805], [2.096, 5.014, 6.284], [5.43, 7.471, 2.833], [8.324, 1.314, 5.032], [8.189, 8.429, 9.732]], "Ti": [[0.463, 4.747, 5.331], [6.935, 7.133, 8.885], [2.204, 7.858, 9.378]], "Y": [[1.262, 2.454, 7.381], [8.158, 5.524, 5.776], [10.021, 7.896, 8.651], [2.9, 7.138, 6.318], [6.727, 2.176, 3.675]]}}, "structure_relaxed_by_dft": {"cubic_cell_side_angstrom": 10.936, "positions_angstrom": {"Al": [[5.408, 0.118, 1.957], [1.456, 2.81, 10.432], [0.634, 5.262, 8.375], [10.848, 7.868, 4.808], [2.607, 5.448, 3.101], [9.209, 2.55, 5.94], [10.66, 10.033, 3.209], [5.852, 8.348, 6.194], [8.466, 0.467, 1.234], [7.95, 6.011, 1.992], [9.962, 4.498, 10.748], [10.833, 10.67, 6.452], [1.707, 1.235, 4.575], [5.77, 6.037, 3.968], [3.875, 2.897, 1.373], [4.611, 9.029, 9.197], [6.384, 2.96, 7.171], [6.457, 0.786, 9.097], [7.24, 8.742, 0.248], [7.264, 0.379, 6.104]], "La": [[3.91, 0.13, 6.595], [1.766, 10.64, 0.431], [0.223, 7.149, 1.453], [4.118, 4.242, 8.787], [3.386, 8.711, 3.269], [4.739, 6.376, 0.679], [6.933, 3.355, 0.091], [9.583, 0.996, 9.247], [10.461, 2.835, 2.63], [3.898, 3.536, 5.167], [7.554, 8.893, 3.473]], "O": [[0.541, 0.751, 3.374], [8.234, 2.119, 2.014], [3.247, 6.404, 9.596], [7.508, 0.911, 10.518], [0.902, 5.221, 3.551], [6.526, 5.143, 1.525], [8.235, 6.787, 7.674], [1.002, 1.466, 9.388], [7.99, 3.478, 6.778], [10.114, 0.501, 0.495], [5.76, 8.213, 10.392], [3.842, 10.368, 1.746], [0.385, 3.652, 0.576], [10.45, 9.865, 7.922], [6.241, 6.814, 5.534], [10.452, 9.643, 5.067], [2.561, 6.714, 1.884], [5.089, 10.682, 8.86], [1.539, 0.329, 6.136], [5.908, 1.62, 6.037], [5.353, 4.347, 6.906], [5.327, 1.906, 1.726], [9.056, 10.447, 2.642], [1.083, 9.335, 2.219], [3.384, 2.344, 7.292], [7.75, 6.239, 3.701], [1.118, 6.939, 7.931], [6.986, 9.617, 5.837], [3.255, 3.882, 2.674], [5.994, 2.493, 8.849], [0.646, 8.358, 10.326], [1.65, 7.9, 4.843], [4.291, 8.829, 5.526], [2.593, 2.015, 0.561], [10.067, 8.038, 3.251], [10.757, 4.229, 7.167], [3.256, 9.002, 10.42], [1.692, 4.006, 9.105], [10.291, 6.408, 5.614], [9.007, 3.297, 9.982], [6.119, 0.033, 3.555], [10.509, 5.792, 9.714], [6.324, 5.628, 9.607], [3.824, 5.973, 4.323], [4.465, 3.991, 0.125], [10.249, 1.419, 6.799], [9.357, 5.173, 1.341], [1.238, 2.888, 5.022], [6.021, 4.216, 4.204], [3.114, 8.783, 7.981], [9.684, 3.792, 4.741], [6.878, 10.162, 1.232], [3.432, 1.201, 4.49], [7.996, 7.646, 1.353], [5.59, 8.046, 7.913], [7.628, 0.562, 7.807], [2.097, 5.025, 6.274], [5.425, 7.469, 2.823], [8.323, 1.307, 5.03], [8.193, 8.427, 9.736]], "Ti": [[0.453, 4.771, 5.344], [6.931, 7.137, 8.891], [2.208, 7.864, 9.37]], "Y": [[1.263, 2.462, 7.377], [8.14, 5.522, 5.79], [10.02, 7.906, 8.636], [2.911, 7.143, 6.329], [6.727, 2.167, 3.67]]}}, "run_times": ["melt and quench on the learned potential PET-MAD-S 1.6 (with VASP's single points, to correct its pressure), 6 runs (96 to 99 atoms): 6,142 to 7,224 s each on 4 vCPUs (AMD EPYC).", "r²SCAN+rVV10 relaxation in VASP, 6 runs (96 to 99 atoms): 430 to 1,306 s each on 16 vCPUs (AMD EPYC).", "r²SCAN response to a field in VASP, 4 runs (96 to 99 atoms): 1,350 to 2,498 s each on 16 vCPUs (AMD EPYC, Intel Xeon).", "r²SCAN+rVV10 force constants in VASP, 4 runs (96 to 99 atoms): 600 to 969 s each on 16 vCPUs (AMD EPYC).", "r²SCAN+rVV10 elastic constants in VASP, 6 runs (96 to 99 atoms): 941 to 1,394 s each on 16 vCPUs (AMD EPYC, Intel Xeon).", "HSE06 levels in VASP, 4 runs (96 to 99 atoms): 126 to 350 s each on 16 vCPUs (AMD EPYC, Intel Xeon).", "r²SCAN optical spectrum in VASP, 4 runs (96 to 99 atoms): 718 to 1,206 s each on 16 vCPUs (AMD EPYC, Intel Xeon).", "r²SCAN response to a field in VASP (again, by damped steps, as the Born charges had missed their sum rule) (96 atoms): 2,529 s on 16 vCPUs (AMD EPYC)."]}